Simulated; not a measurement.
{"formula": "V6SiC3", "space_group": "P2_1/m", "property": "orbital make-up of the electronic states", "method": {"name": "r²SCAN, with Löwdin's projections of the states", "program": "our DFT code", "known_error": "In our tests on 61 crystals, our DFT code and VASP agreed within 0.05 eV on a centre and 1 point on a share nine times in ten, but another choice of orbitals often changes a share by 10 to 60% of itself, and typically moves a centre by 0.1 eV, or by 0.3 for an early metal's d and 0.7 for a metal's p."}, "notes": ["Our DFT code projects the states on free atoms' orbitals, made orthogonal by Löwdin's method, and our own script averages over energy, so counts and shares are approximate.", "A shell's centre is the mean energy of the middle 80% of its filled states, over all its element's atoms, and its marks are the means around their 10% and 90% points. Its count includes its share of the bonds, so a formally empty shell has one too.", "Energies are from the Fermi level, and states are counted down to −17 eV. A shell may have gaps between its marks, so its centre is a mean and needn't be a level. Weight in a distant band can pull a mark far out, and the centre too.", "Densities of states are of both spins, and are converged to about 5%, except beside narrow peaks and in dips. Those at the Fermi level are averaged over about 0.1 eV, so beside a steep edge they take in its tail.", "The rest of the states lies in shells that aren't named, such as most elements' outer s, or in no orbital, as between the atoms. Most metals' empty p shells aren't projected on, so their neighbours' counts and shares take in part of that weight."], "values": {"filled_shells": {"V 3d": {"electrons_per_atom": 3.9, "centre_eV": -2.52, "lower_mark_eV": -6.3, "upper_mark_eV": -0.5}, "Si 3p": {"electrons_per_atom": 3.0, "centre_eV": -3.82, "lower_mark_eV": -6.6, "upper_mark_eV": -1.9}, "C 2p": {"electrons_per_atom": 3.4, "centre_eV": -4.44, "lower_mark_eV": -6.0, "upper_mark_eV": -3.1}}, "states_at_the_fermi_level_per_eV_per_atom": 0.54, "mean_states_per_eV_per_atom_in_ranges_from_the_fermi_level": {"−1.5 to 0 eV": 0.62, "−0.3 to 0 eV": 0.57, "0 to 0.3 eV": 0.54, "0 to 1.5 eV": 0.79}, "shares_at_the_fermi_level_percent": {"V 3d": 91, "C 2p": 4, "Si 3p": 2, "the rest": 4}, "states_at_the_fermi_level_per_eV_per_atom_of_its_element": {"V 3d": 0.82, "Si 3p": 0.11, "C 2p": 0.066}}, "structure": {"cell": {"a": 8.692, "b": 2.986, "c": 8.789, "beta": 108.61}, "sites": [["V", "2e", 0.012, 0.25, 0.3831], ["V", "2e", 0.1171, 0.25, 0.9517], ["V", "2e", 0.3478, 0.25, 0.533], ["V", "2e", 0.5802, 0.25, 0.9209], ["V", "2e", 0.7053, 0.25, 0.2477], ["V", "2e", 0.8049, 0.25, 0.7442], ["Si", "2e", 0.4335, 0.25, 0.2997], ["C", "2e", 0.039, 0.25, 0.152], ["C", "2e", 0.3421, 0.25, 0.9162], ["C", "2e", 0.8335, 0.25, 0.5075]], "relaxed_in": "r²SCAN", "starting_structure": "a calculated one from the Alexandria database"}, "ground_state": {"method": "r²SCAN", "program": "our DFT code", "energy_above_hull_meV_per_atom": 91, "magnetic_order": "none"}, "notes_on_the_results": {"notes": ["Within 1.5 eV of the Fermi level the density of states, per eV and atom and averaged over about 0.1 eV, is highest (1.13) at the upper end of that range. Within 1.5 eV of the Fermi level it is lowest (0.46) at −0.45 eV."]}, "run_times": {"this_property": ["Our DFT code, r²SCAN single point with density of states (20 atoms, 300 k-points, 1,408-point k-mesh for the density of states): 72 s on 16 vCPUs (AMD EPYC)."]}}